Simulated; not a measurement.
{"formula": "BaSn2P2", "space_group": "P4_2mc", "property": "spin–orbit splittings at the band edges", "method": {"name": "r²SCAN with spin–orbit coupling", "program": "dft", "known_error": "In our tests on 11 semiconductors with no atom heavier than tellurium, r²SCAN's split-off energies were typically 5% under the measured ones (in Carrier and Wei, arXiv:cond-mat/0403409), while its gaps are usually too narrow, and its spin splittings have had only one test against measurement (Sakano et al., arXiv:1205.3005)."}, "notes": ["The bands, and so the gap, were made self-consistent with spin–orbit coupling, with no atom moved.", "Coordinates of k are in the reciprocal axes of the conventional cell."], "caution": "The crystal's structure or ground state is in some doubt; see the notes after the results.", "values": {"r²SCAN_gap_without_the_coupling_eV": 1.12, "r²SCAN_gap_with_the_coupling_eV": 1.07, "valence_top_at": "near k = (0.5, 0.17, 0.5)", "conduction_bottom_at": "near k = (0.33, 0, 0)", "valence_spin_splitting_meV": 110, "conduction_spin_splitting_meV": 0}, "structure": {"cell": {"a": 8.089, "c": 9.082}, "sites": [["Ba", "2a", 0, 0, 0], ["Ba", "2c", 0, 0.5, 0.0325], ["Sn", "4e", 0.1719, 0.5, 0.6298], ["Sn", "4e", 0.3236, 0.5, 0.3587], ["P", "8f", 0.2265, 0.2303, 0.759]], "relaxed_in": "r²SCAN+rVV10", "starting_structure": "a guess, made by putting other elements into another crystal's structure, and relaxing or resizing it with learned potentials"}, "ground_state": {"method": "r²SCAN+rVV10", "program": "dft", "energy_above_hull_meV_per_atom": 55, "magnetic_order": "none"}, "notes_on_the_results": {"notes": ["Without the coupling, neither edge is a threefold level that lies clear of the other bands, so no split-off energy is given.", "Spins at the valence edge: the band's two branches lie 106 meV apart. The edge lies 0.129 Å⁻¹ from R, where time reversal makes them meet, and 145 meV higher than the band there. That is more than the splitting, so the edge has been moved by something else, and no linear coefficient describes it. Close to R the band's branches part by 2αk, with α of 1.19 eV Å along [0 1 0] and next to nothing across it, which doesn't count as the edge's.", "Spins at the conduction edge: the band's two branches lie within 1 meV of each other. The edge lies 0.129 Å⁻¹ from X, where time reversal makes them meet, and 38 meV lower than the band there. That is more than the splitting, so the edge has been moved by something else, and no linear coefficient describes it. Close to X the band's branches part by 2αk, with α of 0.06 eV Å along [0 1 0], under 0.05 along [1 0 0], and next to nothing at right angles to both, which doesn't count as the edge's.", "The remaining notes are on the crystal's structure and ground state.", "Another structure of this formula, one from Alexandria in space group R-3m, lies 49 meV per atom below the crystal.", "At its size, the gap in r²SCAN+rVV10 is typically 20 to 40% too narrow, by our tests, and can be under half the real one."]}, "run_times": {"this_property": ["r²SCAN single point, 2 runs (20 atoms): 17 s (3×3×3 k-mesh) and 40 s (64 k-points) on 4 vCPUs (Intel Xeon).", "r²SCAN single point with band energies, 2 runs (20 atoms, 3×3×3 k-mesh): 23 s (bands at 53 k-points) and 33 s (bands at 68 k-points) on 16 vCPUs.", "r²SCAN+SOC single point with band energies (20 atoms, 3×3×3 k-mesh, with a search for the band edges over many further k-points): 97 s on 16 vCPUs (AMD EPYC).", "Together these used 45 vCPU-minutes."]}}